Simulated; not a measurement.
{"material": "amorphous SiO₂/largely crystalline HfO₂ with an oxide layer of 50% Be and 50% Ho, at 10.9×10¹⁴ cations/cm²", "family": "thinner and thicker dipole layers between amorphous silica and largely crystalline hafnia", "design": {"dopant": "Ho", "codopant": "Be", "share": 50, "cations": 12}, "added_cations_1e14_per_cm2": {"Be": 5.44, "Ho": 5.44}, "method": "Learned potentials made this structure. NEP89 quenched the two films, and PET-MAD relaxed them, and then, with every mass set to 25 u, melted the middle of the stack at 5000 K, held it at 3200 K for 4.5 ps, cooled it to 1400 K in 9 ps and then to 100 K, and relaxed it. r²SCAN in our DFT code at 500 eV (PAW, Γ point, dipole correction) then relaxed it for up to 12 steps, towards 0.12 eV/Å. Atoms tagged 0 stayed where the potentials put them, and those tagged 2 moved as one body. The undoped stacks' and crystalline oxides' values were calculated beforehand in our DFT code, with the same PAW files. A threshold shift is the vacuum step of a blank, which is the same stack with a layer of HfO₂, less this stack's. The learned potential is poor for open 4f shells, so it melted Y in place of Ho, and only the DFT relaxation tells the two apart. There Ho is trivalent, with its 4f electrons held in the core, so their levels are left out of the gap. The blank's layer has as many cations as this one. What HSE06 adds to the blank is taken from a blank with eight. No cell was tested for whether bonds still join the silica to the hafnia.", "check_against_measurements": "At this dose the method failed its check. With La, Al and Y, mean shifts from the blank were 0.37 V off, where predicting no shift gives 0.29, though the three came out in the measured order. From the stack with no layer, which wasn't the check's zero, they were 0.20 V off. The measured values were interpolated or scaled from other doses, and the other elements and quantities are unchecked at this one. No measured shift was compared for Be. No measured shift was compared for Ho.", "limits": "There is no silicon channel, gate metal or fixed charge, and the layer was put at the interface by hand. The potentials have no explicit long-range electrostatics. PET-MAD's energies favour large dipoles more than r²SCAN's do, so it probably exaggerates differences between layers. The slab's free faces can set its gap. The melt's height is fixed by an assumed volume for each oxide, which the added thickness mostly repeats.", "note": "This is one small glass. Its step scatters from glass to glass by 0.6 to 1.2 V, depending on the layer, so only the mean of many is a prediction. A state's shares are as our DFT code divides it among the atoms, and another division would give other shares.", "caution": "Some of these results are doubtful; see the notes after them.", "zero_of_the_shifts": "The blank only adds HfO₂ to HfO₂, which should shift nothing, yet its vacuum step lies 0.41 ± 0.05 V from that of the stack with no layer, for an unknown cause. So the zero of these shifts is unsure by about that much, and those from the blank were mostly more negative than the measured ones. This layer's mean shift is negative from the blank and positive from the stack with no layer, so the calculation doesn't show which way it moves a threshold.", "threshold_shift_of_all_cells_V": {"mean": -0.375, "standard_error": 0.075, "cells": 128, "mean_from_the_stack_with_no_layer": 0.035}, "r2SCAN": {"vacuum_step_hafnia_less_silica_eV": 0.069, "slab_gap_eV": 4.406, "highest_filled_state_shares": {"Si": 0.0, "O": 0.96, "Hf": 0.04, "Be": 0.0, "Ho": 0.0}, "lowest_empty_state_shares": {"Si": 0.02, "O": 0.47, "Hf": 0.41, "Be": 0.01, "Ho": 0.08}, "threshold_shift_V": -0.808, "largest_force_left_eV_per_angstrom": 0.053, "dopants": {"Be": {"effective_coordination_number": 3.27, "oxygen_bond_angstrom": 1.591, "share_of_its_oxygens_on_Si": 0.65, "share_of_its_oxygens_on_Hf": 0.41}, "Ho": {"effective_coordination_number": 5.78, "oxygen_bond_angstrom": 2.299, "share_of_its_oxygens_on_Si": 0.61, "share_of_its_oxygens_on_Hf": 0.46}}, "Si_O_Si_bridges": 37, "oxygens_on_one_Si": 22, "O_O_bonds": 0}, "structure_from_the_learned_potentials": {"cell_angstrom": [10.5, 10.5, 30.0], "elements": "Si O O Si Si Si Si O O Si Si O Si O O O O O O Si O O Si O O O O Si O Si O Si O O O O O O Si O O O Si O Si O Si Si O Si O Si Si O O Si O O O O O O O Si O Si O O O O O O O O O O Hf O O O O O O Hf Hf O Hf Hf Hf Hf O Hf O O Hf Hf Hf O O O O O O Hf Hf O O O O O O O Hf O O Hf O O O O O Hf O Hf O O O O O O O Hf O Hf O Hf Hf O O O Hf O Hf Hf O O O Be O O Ho Ho O Ho Ho Be O O O Be O Be O Be O O Ho Be Ho O O", "tags": "111001111100101010001101100110101000101010111000011100101001101101110101111211211211111112111211211121221121112122111221211122121221121121112211111111111111111111111111111", "positions_angstrom": [[3.322, 8.522, 15.59], [5.827, 1.749, 15.747], [8.948, 8.132, 10.361], [3.596, 3.694, 6.472], [5.059, 10.08, 8.292], [4.235, 2.429, 15.08], [9.592, 3.02, 14.167], [7.781, 6.065, 11.759], [4.915, 6.034, 12.375], [1.487, 7.477, 11.452], [6.963, 6.134, 8.059], [6.933, 4.547, 8.35], [9.988, 9.351, 10.671], [4.485, 0.013, 5.081], [3.336, 2.036, 10.236], [4.47, 0.942, 7.596], [2.13, 8.503, 16.674], [0.477, 1.61, 7.739], [4.698, 9.013, 7.144], [1.615, 8.083, 6.931], [9.896, 8.498, 14.446], [10.362, 5.791, 9.247], [4.222, 6.594, 6.425], [8.206, 3.714, 10.503], [6.501, 3.753, 12.43], [10.227, 4.294, 7.081], [6.672, 10.283, 8.458], [3.265, 9.461, 12.832], [4.045, 4.448, 10.516], [5.058, 1.201, 6.078], [10.355, 3.788, 15.387], [3.952, 9.093, 5.68], [9.956, 10.496, 9.536], [4.401, 7.62, 5.144], [2.312, 8.982, 5.722], [0.42, 6.954, 6.858], [8.341, 2.133, 14.737], [8.428, 6.353, 7.357], [4.257, 3.176, 9.521], [5.656, 6.439, 7.167], [0.397, 6.919, 12.441], [4.059, 3.789, 8.019], [6.382, 9.83, 12.576], [0.95, 8.609, 10.468], [7.247, 3.263, 9.256], [4.502, 2.638, 5.628], [7.608, 0.792, 7.559], [0.862, 3.185, 7.556], [8.03, 2.126, 8.431], [7.585, 7.42, 10.793], [0.716, 3.963, 11.391], [0.901, 4.834, 10.096], [9.959, 5.845, 7.597], [2.048, 3.235, 6.456], [6.18, 5.311, 14.557], [10.395, 0.1, 7.993], [6.825, 6.956, 9.446], [1.39, 3.783, 8.983], [3.802, 5.15, 5.823], [4.323, 9.972, 9.714], [4.87, 9.339, 13.042], [8.996, 0.065, 7.13], [2.694, 9.459, 14.362], [3.571, 5.439, 11.672], [0.916, 9.347, 7.732], [7.929, 4.425, 11.926], [5.803, 2.692, 9.722], [2.833, 8.04, 12.16], [6.688, 1.162, 6.243], [2.769, 4.775, 12.884], [2.917, 7.122, 7.34], [7.322, 7.255, 15.98], [1.386, 0.87, 20.771], [10.235, 6.648, 17.546], [4.039, 5.008, 19.927], [6.763, 0.263, 24.919], [6.148, 7.756, 17.5], [9.517, 4.119, 17.994], [8.693, 6.04, 23.278], [0.014, 5.883, 19.982], [6.797, 4.593, 19.671], [9.957, 3.999, 22.537], [7.216, 3.882, 16.665], [9.569, 0.476, 18.21], [9.561, 7.632, 19.229], [2.347, 5.443, 17.388], [2.661, 1.551, 19.262], [5.739, 6.252, 20.112], [0.126, 2.35, 21.441], [5.291, 5.84, 23.788], [9.177, 7.578, 21.226], [5.596, 2.27, 21.895], [0.909, 1.046, 18.174], [3.603, 9.431, 23.746], [6.904, 10.162, 20.185], [10.381, 5.919, 22.018], [7.63, 7.618, 22.572], [4.622, 7.694, 18.972], [9.005, 4.135, 13.11], [3.712, 10.226, 20.908], [6.675, 4.841, 24.762], [7.487, 7.153, 18.887], [0.395, 7.541, 23.042], [5.523, 9.882, 23.728], [3.036, 8.738, 19.797], [6.509, 8.372, 21.006], [7.437, 2.706, 22.829], [6.252, 6.05, 22.022], [8.051, 1.561, 17.426], [3.457, 7.581, 21.356], [2.015, 2.503, 22.663], [3.864, 2.377, 20.815], [2.767, 0.575, 22.491], [6.089, 7.91, 23.898], [4.456, 3.907, 15.906], [0.817, 4.696, 18.554], [1.39, 3.61, 20.258], [6.408, 0.295, 22.111], [4.649, 4.127, 22.765], [5.4, 5.756, 17.347], [3.536, 6.571, 24.29], [2.929, 4.062, 21.699], [4.574, 2.304, 18.245], [0.185, 8.356, 16.259], [8.572, 9.297, 23.19], [9.916, 0.831, 22.634], [6.641, 1.742, 20.078], [8.928, 2.427, 24.868], [3.401, 10.381, 18.385], [1.864, 5.666, 22.256], [4.483, 1.317, 23.315], [3.996, 4.319, 17.974], [9.426, 9.005, 17.734], [8.205, 0.956, 23.749], [0.897, 8.58, 20.02], [10.265, 9.346, 21.897], [8.329, 4.082, 23.963], [8.896, 9.944, 20.034], [9.359, 2.177, 19.822], [6.319, 9.819, 18.259], [2.486, 7.699, 23.046], [1.482, 9.63, 22.794], [7.814, 3.14, 18.814], [4.984, 0.593, 17.237], [2.881, 0.265, 11.966], [6.484, 0.867, 12.176], [0.456, 6.462, 15.112], [3.563, 0.516, 10.512], [0.183, 1.932, 13.615], [10.334, 0.072, 16.035], [1.312, 1.747, 16.052], [2.122, 2.598, 12.446], [6.712, 8.535, 11.593], [9.173, 0.01, 14.027], [8.9, 5.385, 16.24], [5.934, 2.222, 12.68], [2.196, 3.098, 17.896], [3.713, 7.077, 14.95], [2.167, 6.101, 10.684], [0.009, 7.235, 13.844], [3.494, 1.145, 15.897], [5.692, 4.877, 13.189], [4.616, 2.374, 13.478], [7.345, 2.338, 16.032], [4.803, 9.008, 16.174], [9.757, 10.035, 12.069], [5.925, 7.454, 14.221], [5.926, 4.734, 16.046], [2.326, 5.252, 15.071], [2.545, 2.98, 14.678], [7.203, 9.451, 13.915]]}, "structure_after_r2SCAN": {"cell_angstrom": [10.5, 10.5, 30.0], "elements": "Si O O Si Si Si Si O O Si Si O Si O O O O O O Si O O Si O O O O Si O Si O Si O O O O O O Si O O O Si O Si O Si Si O Si O Si Si O O Si O O O O O O O Si O Si O O O O O O O O O O Hf O O O O O O Hf Hf O Hf Hf Hf Hf O Hf O O Hf Hf Hf O O O O O O Hf Hf O O O O O O O Hf O O Hf O O O O O Hf O Hf O O O O O O O Hf O Hf O Hf Hf O O O Hf O Hf Hf O O O Be O O Ho Ho O Ho Ho Be O O O Be O Be O Be O O Ho Be Ho O O", "tags": "111001111100101010001101100110101000101010111000011100101001101101110101111211211211111112111211211121221121112122111221211122121221121121112211111111111111111111111111111", "positions_angstrom": [[3.07, 8.454, 15.444], [5.548, 1.701, 15.598], [8.828, 8.164, 10.378], [3.596, 3.694, 6.472], [5.059, 10.08, 8.292], [3.994, 2.389, 14.945], [9.38, 2.964, 14.12], [7.656, 6.082, 11.76], [4.81, 6.062, 12.331], [1.392, 7.43, 11.358], [6.963, 6.134, 8.059], [6.933, 4.547, 8.35], [9.945, 9.32, 10.637], [4.485, 0.013, 5.081], [3.304, 2.051, 10.206], [4.47, 0.942, 7.596], [1.874, 8.412, 16.521], [0.477, 1.61, 7.739], [4.698, 9.013, 7.144], [1.615, 8.083, 6.931], [9.574, 8.36, 14.316], [10.315, 5.777, 9.24], [4.222, 6.594, 6.425], [8.146, 3.717, 10.518], [6.358, 3.755, 12.38], [10.227, 4.294, 7.081], [6.672, 10.283, 8.458], [3.088, 9.458, 12.724], [4.054, 4.481, 10.454], [5.058, 1.201, 6.078], [10.104, 3.689, 15.388], [3.952, 9.093, 5.68], [9.931, 10.494, 9.527], [4.401, 7.62, 5.144], [2.312, 8.982, 5.722], [0.42, 6.954, 6.858], [8.099, 2.076, 14.605], [8.428, 6.353, 7.357], [4.245, 3.174, 9.512], [5.656, 6.439, 7.167], [0.297, 6.879, 12.336], [4.059, 3.789, 8.019], [6.198, 9.844, 12.514], [0.849, 8.513, 10.328], [7.224, 3.256, 9.25], [4.502, 2.638, 5.628], [7.608, 0.792, 7.559], [0.862, 3.185, 7.556], [8.03, 2.126, 8.431], [7.471, 7.437, 10.795], [0.594, 3.927, 11.36], [0.84, 4.812, 10.087], [9.959, 5.845, 7.597], [2.048, 3.235, 6.456], [6.022, 5.298, 14.501], [10.395, 0.1, 7.993], [6.768, 6.958, 9.428], [1.39, 3.783, 8.983], [3.802, 5.15, 5.823], [4.295, 9.984, 9.7], [4.686, 9.365, 12.975], [8.996, 0.065, 7.13], [2.455, 9.407, 14.223], [3.502, 5.417, 11.615], [0.916, 9.347, 7.732], [7.795, 4.439, 11.917], [5.785, 2.67, 9.699], [2.731, 8.033, 12.022], [6.688, 1.162, 6.243], [2.701, 4.713, 12.794], [2.917, 7.122, 7.34], [7.064, 7.239, 15.866], [1.095, 0.779, 20.588], [9.91, 6.551, 17.355], [3.737, 4.918, 19.771], [6.452, 0.16, 24.743], [5.869, 7.715, 17.376], [9.157, 4.088, 17.888], [8.381, 5.937, 23.103], [-0.237, 5.807, 19.806], [6.493, 4.512, 19.526], [9.646, 3.896, 22.362], [6.915, 3.796, 16.549], [9.272, 0.412, 18.081], [9.268, 7.534, 19.06], [2.067, 5.41, 17.239], [2.333, 1.527, 19.08], [5.429, 6.175, 19.953], [-0.179, 2.246, 21.284], [4.979, 5.737, 23.613], [8.867, 7.466, 21.05], [5.276, 2.176, 21.728], [0.59, 1.031, 18.004], [3.292, 9.328, 23.571], [6.593, 10.065, 20.037], [10.07, 5.821, 21.849], [7.318, 7.515, 22.397], [4.311, 7.627, 18.8], [8.844, 4.17, 13.13], [3.447, 10.105, 20.766], [6.364, 4.738, 24.587], [7.197, 7.075, 18.737], [0.084, 7.438, 22.867], [5.212, 9.779, 23.553], [2.74, 8.666, 19.63], [6.195, 8.268, 20.836], [7.125, 2.603, 22.653], [5.942, 5.947, 21.846], [7.755, 1.464, 17.26], [3.135, 7.48, 21.172], [1.703, 2.4, 22.488], [3.548, 2.269, 20.649], [2.456, 0.472, 22.315], [5.777, 7.807, 23.723], [4.201, 3.876, 15.754], [0.502, 4.621, 18.36], [1.096, 3.486, 20.043], [6.097, 0.192, 21.936], [4.337, 4.024, 22.59], [5.128, 5.701, 17.214], [3.225, 6.468, 24.115], [2.617, 3.965, 21.525], [4.273, 2.267, 18.082], [-0.081, 8.262, 16.107], [8.26, 9.194, 23.014], [9.604, 0.728, 22.458], [6.327, 1.644, 19.903], [8.616, 2.324, 24.692], [3.103, 10.35, 18.232], [1.552, 5.563, 22.08], [4.172, 1.214, 23.139], [3.702, 4.277, 17.819], [9.194, 8.939, 17.598], [7.894, 0.852, 23.574], [0.583, 8.505, 19.846], [9.953, 9.24, 21.735], [8.018, 3.979, 23.788], [8.58, 9.859, 19.888], [9.047, 2.075, 19.66], [6.024, 9.752, 18.104], [2.175, 7.595, 22.871], [1.17, 9.527, 22.619], [7.484, 3.052, 18.662], [4.697, 0.543, 17.101], [2.707, 0.256, 11.854], [6.315, 0.871, 12.085], [0.284, 6.384, 14.964], [3.487, 0.528, 10.463], [-0.02, 1.903, 13.55], [10.126, -0.032, 15.86], [1.058, 1.697, 15.904], [1.964, 2.554, 12.391], [6.544, 8.528, 11.557], [9.007, -0.06, 13.934], [8.57, 5.297, 16.1], [5.752, 2.221, 12.593], [1.912, 3.048, 17.664], [3.492, 7.02, 14.796], [2.09, 6.044, 10.625], [-0.198, 7.148, 13.72], [3.222, 1.106, 15.741], [5.548, 4.875, 13.14], [4.393, 2.36, 13.339], [7.07, 2.263, 15.889], [4.542, 8.961, 16.013], [9.828, 9.986, 12.055], [5.717, 7.452, 14.135], [5.657, 4.692, 15.948], [2.128, 5.209, 14.95], [2.302, 2.946, 14.546], [7.016, 9.467, 13.85]]}, "notes_on_the_results": {"known_limit": "Where our DFT code holds a lanthanide's 4f shell in the core, it uses pslibrary's PAW files with an added f projector. That projector was set by agreement with VASP, so a repeat in VASP isn't wholly independent. "}, "run_times": ["melt and quench of 2 cells with the learned potential PET-MAD, 64 runs (171 atoms): 2,297 to 5,352 s each on 4 vCPUs (AMD EPYC, Intel Xeon).", "r²SCAN relaxation in our DFT code, 128 runs (171 atoms): 134 to 730 s each on 16 vCPUs (AMD EPYC, Intel Xeon).", "HSE06 single point in our DFT code, 4 runs (171 atoms): 404 to 484 s each on 16 vCPUs (AMD EPYC)."]}